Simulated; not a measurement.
{"formula": "TlBiMnBr6", "space_group": "P-31c", "property": "Bader charges", "method": {"name": "r²SCAN+U+rVV10 (U = 1.7 eV on Mn), with Bader's analysis of the density", "program": "our DFT code", "known_error": "In our tests on over 100 crystals, our DFT code's and VASP's mean charges of an element differed by 0.01 e in the median, and by about 0.3 e at most, in perchlorates, where our DFT code's match a calculation with all the electrons."}, "notes": ["A Bader charge is not an oxidation state: in a salt it's usually smaller, and in an alloy it also counts how the atoms share the space.", "Our own script averages the atoms' charges, and gives any maximum of the density on a bond between two like atoms of a non-metal or metalloid to those atoms.", "The values leave out spin–orbit coupling.", "The remaining notes are on the crystal's structure and ground state.", "In our tests on five chlorides and bromides, the gap in r²SCAN with a U was up to 1.5 eV too narrow.", "With spin–orbit coupling a gap in r²SCAN+U+rVV10 is usually too narrow, so it needn't be nearer the real one than the gap without.", "r²SCAN+U+rVV10 can choose the wrong magnetic order, or give one to a crystal that really has none."], "caution": "The crystal's structure or ground state is in some doubt; see the notes after the results.", "structure": {"cell": {"a": 7.189, "c": 13.855}, "sites": [["Tl", "2b", 0, 0, 0], ["Bi", "2c", "1/3", "2/3", 0.25], ["Mn", "2d", "2/3", "1/3", 0.25], ["Br", "12i", 0.0178, 0.3805, 0.634]], "relaxed_in": "r²SCAN+U+rVV10 (U = 1.7 eV on Mn)", "starting_structure": "a calculated one from the Alexandria database"}, "values": {"mean_charges_e": {"Tl": 0.72, "Bi": 1.53, "Mn": 1.36, "Br": -0.6}, "mean_basin_volumes_Å3": {"Tl": 32.8, "Bi": 22.1, "Mn": 12.4, "Br": 39.4}}, "ground_state": {"method": "r²SCAN+U+rVV10", "program": "our DFT code", "energy_above_hull_meV_per_atom": 32, "magnetic_order": "antiferromagnetic", "kind_of_order_is_decided_in_this_method": false}, "notes_on_the_results": {"notes": ["The basins leave out 2% of the cell, where the density is under 0.001 electrons per bohr³.", "The remaining notes are on the crystal's structure and ground state.", "The magnetic order is undecided, since the lowest states are too close to rank with confidence. The spins lie 7.2 Å or more apart and hardly couple, so they would be paramagnetic at all but the lowest temperatures.", "The gap depends on the order: in r²SCAN+U+rVV10 and on the same k-points, another state, with a net moment of 5.0 μB per formula unit, has a gap that is 0.17 eV narrower."]}, "run_times": {"this_property": ["Our DFT code, r²SCAN+U+rVV10 single point with Bader charges (18 atoms, 75 k-points, spin-polarised): 68 s on 16 vCPUs (Intel Xeon)."]}}